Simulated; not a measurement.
{"formula": "Pb2As3O6Br", "space_group": "P2_1/m", "property": "dielectric response", "method": {"name": "r²SCAN perturbation theory, at 0 K", "program": "dft", "known_error": "In our tests of r²SCAN on salts of Pb or Bi, without spin–orbit coupling, the static permittivity was typically 17% from the measured one and up to 68% (12 crystals), and no electronic permittivity under 10 was compared with a measurement."}, "notes": ["The indices and the reflectance, at normal incidence, hold well below the gap and above the vibrations, and the polarisability is by Clausius and Mossotti's relation. A single permittivity is a mean over directions, and the single index and the reflectance follow from the mean electronic permittivity. The principal indices are listed lowest first, and the birefringence is their spread.", "Tensors have x along a and y in the plane of a and b, and a Born tensor is that of the atom at its site's listed position, with a row for each direction of the field. An element's sites are numbered in the structure's order.", "The listed frequencies are harmonic, at Γ and transverse, with each degenerate set given once. Stability away from Γ wasn't calculated.", "The remaining notes are on the crystal's structure and ground state.", "The gap in r²SCAN is typically 20 to 30% too narrow, by our tests.", "With spin–orbit coupling a gap in r²SCAN is usually too narrow, so it needn't be nearer the real one than the gap without."], "values": {"static_permittivity": 25.6, "electronic_permittivity": 4.16, "ionic_permittivity": 21.4, "refractive_index": 2.04, "principal_refractive_indices": [1.995, 2.018, 2.105], "birefringence": 0.11, "reflectance_below_the_gap": 0.117, "electronic_polarisability_Å3_per_formula_unit": 28.2, "static_permittivity_tensor": [[10.3, 0, 0.4], [0, 54.5, 0], [0.4, 0, 12.1]], "electronic_permittivity_tensor": [[4.03, 0, -0.05], [0, 4.43, 0], [-0.05, 0, 4.02]], "born_charges_e": [{"site": "Pb1", "mean": 3.08, "tensor": [[2.67, 0, -0.01], [0, 3.59, 0], [-0.12, 0, 2.98]]}, {"site": "Pb2", "mean": 3.28, "tensor": [[2.55, 0, 0.19], [0, 3.54, 0], [0.02, 0, 3.74]]}, {"site": "As1", "mean": 2.92, "tensor": [[3.07, 0, 0.3], [0, 3.82, 0], [0.41, 0, 1.87]]}, {"site": "As2", "mean": 3.09, "tensor": [[3.83, 0, 0.15], [0, 3.29, 0], [-0.51, 0, 2.16]]}, {"site": "As3", "mean": 2.59, "tensor": [[2.68, 0, -1.0], [0, 2.93, 0], [-0.53, 0, 2.15]]}, {"site": "O1", "mean": -2.15, "tensor": [[-2.74, 0, 2.21], [0, -1.2, 0], [0.9, 0, -2.51]]}, {"site": "O2", "mean": -2.28, "tensor": [[-2.97, 0, -0.87], [0, -2.04, 0], [-0.22, 0, -1.82]]}, {"site": "O3", "mean": -2.31, "tensor": [[-1.94, -0.59, -0.19], [-0.77, -2.85, -0.37], [0.21, 0.25, -2.13]]}, {"site": "O4", "mean": -2.12, "tensor": [[-2.0, -1.3, -0.29], [-1.33, -3.15, -0.01], [-0.16, 0.03, -1.21]]}, {"site": "Br", "mean": -1.68, "tensor": [[-1.22, 0, 0], [0, -1.92, 0], [-0.03, 0, -1.91]]}], "infrared_active_frequencies_cm-1": [33, 54, 58, 66, 69, 70, 79, 97, 104, 108, 119, 124, 159, 162, 164, 177, 234, 260, 275, 295, 343, 362, 376, 411, 488, 505, 549, 576, 591, 614, 713, 754, 782], "permittivity_that_each_adds": [13.8, 0.06, 0.38, 1.25, 0.94, 0.36, 0.17, 0.02, 0.15, 0.08, 0.23, 1.22, 0.09, 0.05, 0.01, 0.18, 0.0, 0.0, 0.35, 0.25, 0.21, 0.18, 0.16, 0.09, 0.06, 0.09, 0.29, 0.11, 0.18, 0.4, 0.04, 0.01, 0.01], "other_optical_frequencies_cm-1": [27, 42, 43, 52, 59, 60, 65, 71, 74, 77, 94, 107, 111, 119, 151, 155, 164, 165, 176, 225, 249, 287, 294, 344, 346, 375, 412, 488, 488, 549, 594, 598, 611, 726, 754, 780], "highest_polar_longitudinal_frequency_cm-1": 784}, "structure": {"cell": {"a": 8.344, "b": 5.378, "c": 10.776, "beta": 107.48}, "sites": [["Pb", "2e", 0.0315, 0.25, 0.221], ["Pb", "2e", 0.157, 0.25, 0.6076], ["As", "2e", 0.6002, 0.25, 0.1845], ["As", "2e", 0.6037, 0.25, 0.8352], ["As", "2e", 0.7346, 0.25, 0.5831], ["O", "2e", 0.7655, 0.25, 0.7597], ["O", "2e", 0.7998, 0.25, 0.2977], ["O", "4f", 0.1185, 0.509, 0.4087], ["O", "4f", 0.4809, 0.0032, 0.7368], ["Br", "2e", 0.1919, 0.25, 0.9236]], "relaxed_in": "r²SCAN", "starting_structure": "a calculated one from the Materials Project"}, "ground_state": {"method": "r²SCAN", "program": "dft", "energy_above_hull_meV_per_atom": 0, "magnetic_order": "none"}, "notes_on_the_results": {"notes": ["Of the 21.4 that the ions add to the mean permittivity, 13.8 comes from the vibration at 33 cm⁻¹ (kinetic energy 46% Pb, 22% Br, 20% As and 11% O). The polar vibrations' mean frequency, weighted by what each adds and taken over inverse squares, is 40 cm⁻¹.", "The lowest optical vibration's kinetic energy is 60% Pb, 23% As and 12% O, and the highest one's 92% O.", "The structure's symmetry forbids piezoelectricity."]}, "run_times": {"this_property": ["r²SCAN DFPT Γ-point phonons, permittivity and Born charges with their ground state (24 atoms, 24 k-points, further k-points of its own for the field's response): 82 s on 16 vCPUs (AMD EPYC).", "r²SCAN DFPT Γ-point phonons with their ground state (24 atoms, 96 k-points): 3.1 min on 16 vCPUs (AMD EPYC).", "Together these used 71 vCPU-minutes."]}}